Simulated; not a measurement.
{"formula": "K3MnO4", "space_group": "P2_13", "property": "a calculation that gave no result", "of": {"calculation": "magnetocrystalline anisotropy", "settings": {"functional": "r2SCAN", "self-consistent": false}}, "method": {"name": "magnetocrystalline anisotropy, for the crystal as relaxed in r²SCAN+U (U = 1.7 eV on Mn)", "program": "dft"}, "notes": ["The remaining notes are on the crystal's structure and ground state.", "In our tests on oxides, the gap in r²SCAN with a U missed measured ones by 0.5 eV on average, and was about as often too wide as too narrow.", "r²SCAN+U can choose the wrong magnetic order, or give one to a crystal that really has none."], "caution": "The crystal's structure or ground state is in some doubt; see the notes after the results.", "structure": {"cell": {"a": 8.208}, "sites": [["K", "4a", 0.0133, 0.0133, 0.0133], ["K", "4a", 0.5357, 0.5357, 0.5357], ["K", "4a", 0.7851, 0.7851, 0.7851], ["Mn", "4a", 0.2359, 0.2359, 0.2359], ["O", "4a", 0.3536, 0.3536, 0.3536], ["O", "12b", 0.0362, 0.2515, 0.289]], "relaxed_in": "r²SCAN+U (U = 1.7 eV on Mn)", "starting_structure": "a calculated one from the Materials Cloud three-dimensional crystals database, as copied in the data set Massive Atomic Diversity"}, "ground_state": {"method": "r²SCAN+U", "program": "dft", "energy_above_hull_meV_per_atom": 19, "magnetic_order": "ferromagnetic", "kind_of_order_is_decided_in_this_method": false}, "notes_on_the_results": {"notes": ["No orbital moments are given, since the spins' response to spin–orbit coupling comes out unstable. By its cubic symmetry the crystal has no anisotropy of second order. An unstable response may be the method's fault, or the calculated collinear order may be no minimum.", "The remaining notes are on the crystal's structure and ground state.", "The crystal lies 19 meV per atom above another structure of this formula, one built by analogy with a form of K₃CrO₄, in space group Pnma.", "The magnetic order is undecided, since the lowest states are too close to rank with confidence.", "The gap depends on the order: in r²SCAN+U and on the same k-points, another state, with opposed spins and no net moment, has a gap that is 0.12 eV wider."]}, "run_times": {"this_calculation": ["r²SCAN single point with force-theorem magnetic anisotropy, stopped by an error, 3 runs (32 atoms, 3×3×3 k-mesh, spin-polarised): 61 s to 1.9 min each on 16 vCPUs (AMD EPYC), summing to 4.2 min."]}}